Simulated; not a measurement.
{"formula": "GdRu2", "space_group": "P6_3/mmc", "property": "relaxed structure and ground state", "method": {"name": "LAK", "program": "VASP 6.6.1", "in_general": "The crystal is relaxed with density functional theory in VASP, a plane-wave PAW code, using LAK, a meta-GGA functional, with spin. DFT starts from a learned potential's guess (PET-MAD or PET-OMat) where that lies near the starting structure, and from the starting structure too where the guess goes far. A few collinear magnetic orders are tried wherever a moment survives, and the relaxation keeps the starting symmetry unless such an order lowers it. All this is at 0 K, for perfectly ordered crystals, without zero-point energy, spin–orbit coupling, a Hubbard U or long-range dispersion forces. VASP gives the energies, forces and stresses, and our own optimiser moves the atoms and the cell, with the stress corrected for the finite cutoff."}, "values": {"volume_Å3_per_atom": 19.2, "density_g_per_cm3": 10.36, "formation_energy_eV_per_atom": -0.298, "band_gap_eV": 0.0, "magnetic_order": "ferrimagnetic", "net_spin_moment_μB_per_formula_unit": 5.51, "largest_atomic_spin_moment_μB": 7.33}, "structure": {"cell": {"a": 5.432, "c": 9.018}, "sites": [["Gd", "4f", "1/3", "2/3", 0.0639], ["Ru", "2a", 0, 0, 0], ["Ru", "6h", 0.8314, 0.6628, 0.25]], "relaxed_in": "LAK", "starting_structure": "a calculated one from the Open Quantum Materials Database", "before_relaxation": {"space_group": "P6_3/mmc", "cell": {"a": 5.271, "c": 8.945}, "sites": [["Gd", "4f", "1/3", "2/3", 0.0667], ["Ru", "2a", 0, 0, 0], ["Ru", "6h", 0.8298, 0.6596, 0.25]]}}, "notes_on_the_results": {"notes": ["Relaxed GdRu₂: space group P6_3/mmc, 12 atoms in the primitive cell, 19.20 Å³ per atom, 10.36 g/cm³", "Neighbours: Gd has 12 Ru (9 at 3.19 and 3 at 3.23 Å) and 4 Gd (3 at 3.34 and 1 at 3.36 Å). Ru1 has 6 Ru at 2.76 Å and 6 Gd at 3.19 Å [icosahedron]. Ru2 has 6 Ru (2 at 2.68, 2 at 2.75 and 2 at 2.76 Å) and 6 Gd (4 at 3.19 and 2 at 3.23 Å) [icosahedron].", "Formation energy: −0.298 eV per atom, from ferromagnetic hcp Gd (space group P6_3/mmc) and hcp Ru (space group P6_3/mmc).", "Magnetism: ferrimagnetic, with a net moment of 5.51 μB per formula unit (μ₀M = 1.114 T). Spins are parallel out to 2.76 Å, and opposed in all of the Gd–Ru1 pairs at 3.19 Å and in all of the Gd–Ru2 pairs at 3.19 Å. The moments within atomic spheres, whose radii are about 0.4 of each atom's shortest bond and so grow with it, are Gd 7.33, Ru1 −0.93, Ru2 −1.27 μB.", "This is the lowest state found from 53 collinear starts. On the structure relaxed from parallel spins, rougher runs with fewer k-points give the states these energies in meV per Gd or Ru atom, by the share of pairs that are opposed: this order (none of Ru1–Ru2 at 2.76 Å, none of Ru2–Ru2 at 4.78 Å, none of Gd–Gd at 3.34 Å and all of Gd–Ru1 at 3.19 Å), 0; none of Ru1–Ru2 at 2.76 Å, none of Ru2–Ru2 at 4.78 Å, half of Gd–Gd at 3.34 Å and 3/4 of Gd–Ru1 at 3.19 Å, +28; all of Ru2–Ru2 at 4.78 Å and 3/4 of Gd–Gd at 3.34 Å (1.2 μB on only 3/4 of the Ru), +29. Some spins of a parallel start turned over by themselves, so there is no relaxed parallel state to compare with. One of the rougher runs did end with its spins parallel (0.6 μB on only 3/4 of the Ru), at +93 on the list's scale. The list leaves out further states, from +30 up.", "Band gap (LAK): none, so it is a metal. The density of states at the Fermi level, averaged over about 0.1 eV, is 0.65 per eV per atom. Its spin polarisation is 27%, in favour of the majority spin."]}, "run_times": {"this_calculation": ["VASP, LAK single point, 13 runs (12 atoms, spin-polarised, light settings): from 13 min to 32 min (both of those: 144 k-points) on 4 vCPUs, summing to 4.3 h.", "VASP, LAK single point, 42 runs (spin-polarised): from 6.5 min to 3.9 h (both of those: 12 atoms, 144 k-points, light settings) on 16 vCPUs, summing to 31 h.", "The learned potential PET-OMat, finite-difference Hessian to precondition DFT's relaxation, 4 runs (12 atoms): 9 to 19 s each on 4 vCPUs, summing to 55 s.", "VASP, LAK relaxation, 3 runs (12 atoms, spin-polarised): from 52 min (144 k-points, 5 steps) to 93 min (144 k-points, 7 steps) on 16 vCPUs, summing to 3.7 h.", "VASP, LAK relaxation (12 atoms, 240 k-points, spin-polarised, 7 steps): 72 min on 32 vCPUs (AMD EPYC).", "VASP, LAK single point with band energies (12 atoms, 320 k-points, bands at 64 k-points, spin-polarised): 31 min on 16 vCPUs (AMD EPYC).", "Together these used 623 vCPU-hours."]}}